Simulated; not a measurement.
{"formula": "NbO(PO4)", "space_group": "Cc", "property": "orbital make-up of the electronic states", "method": {"name": "r²SCAN, with Löwdin's projections of the states", "program": "our DFT code", "known_error": "In our tests on 61 crystals, our DFT code and VASP agreed within 0.05 eV on a centre and 1 point on a share nine times in ten, but another choice of orbitals often changes a share by 10 to 60% of itself, and typically moves a centre by 0.1 eV, or by 0.3 for an early metal's d and 0.7 for a metal's p."}, "notes": ["Our DFT code projects the states on free atoms' orbitals, made orthogonal by Löwdin's method, and our own script averages over energy, so counts and shares are approximate.", "A shell's centre is the mean energy of the middle 80% of its filled states, over all its element's atoms, and its marks are the means around their 10% and 90% points. Its count includes its share of the bonds, so a formally empty shell has one too.", "What a shell has below the lowest energy that is counted, as in the 2s bands of N, O and F, is left out, so its count can be short.", "Energies are from the valence-band top, and states are counted down to −12 eV. A shell may have gaps between its marks, so its centre is a mean and needn't be a level. Weight in a distant band can pull a mark far out, and the centre too.", "The shares of the highest filled and the lowest empty state are means over any states that are degenerate with them. Those within 0.3 eV can differ, since a flatter band nearby can outweigh that state.", "The rest of the states lies in shells that aren't named, such as most elements' outer s, or in no orbital, as between the atoms. Most metals' empty p shells aren't projected on, so their neighbours' counts and shares take in part of that weight.", "The remaining notes are on the crystal's structure and ground state.", "In a wide-gap oxide of Ti, V, Nb, Ta, Mo or W, the gap in r²SCAN is typically 0 to 15% below the measured edge of absorption, by our tests."], "values": {"filled_shells": {"Nb 4d": {"electrons_per_atom": 2.5, "centre_eV": -3.63, "lower_mark_eV": -6.9, "upper_mark_eV": -1.4}, "P 3p": {"electrons_per_atom": 1.0, "centre_eV": -5.18, "lower_mark_eV": -6.4, "upper_mark_eV": -2.2}, "O 2p": {"electrons_per_atom": 4.9, "centre_eV": -2.58, "lower_mark_eV": -6.1, "upper_mark_eV": -0.5}}, "shares_within_0.3_eV_of_the_valence_band_top_percent": {"O 2p": 97, "Nb 4d": 1, "the rest": 1}, "shares_within_0.3_eV_of_the_conduction_band_bottom_percent": {"Nb 4d": 75, "O 2p": 14, "P 3p": 5, "the rest": 6}, "shares_of_the_highest_filled_state_percent": {"O 2p": 97, "Nb 4d": 1, "the rest": 1}, "shares_of_the_lowest_empty_state_percent": {"Nb 4d": 75, "O 2p": 9, "P 3p": 9, "the rest": 7}}, "structure": {"cell": {"a": 7.483, "b": 7.35, "c": 7.514, "beta": 119.33}, "sites": [["Nb", "4a", 0, 0.2383, 0], ["P", "4a", 0.2231, 0.3731, 0.7243], ["O", "4a", 0.0584, 0.4967, 0.5609], ["O", "4a", 0.1264, 0.2518, 0.8186], ["O", "4a", 0.225, 0.1735, 0.2256], ["O", "4a", 0.3172, 0.2543, 0.6253], ["O", "4a", 0.3917, 0.4908, 0.8924]], "relaxed_in": "r²SCAN", "starting_structure": "a calculated one from the Open Quantum Materials Database"}, "ground_state": {"method": "r²SCAN", "program": "our DFT code", "energy_above_hull_meV_per_atom": 11, "magnetic_order": "none"}, "notes_on_the_results": {"notes": ["The remaining notes are on the crystal's structure and ground state.", "The crystal lies 11 meV per atom above another structure of this formula, a measured one (COD 8103499) in space group P2_1/c."]}, "run_times": {"this_property": ["Our DFT code, r²SCAN single point with density of states (14 atoms, 5×5×5 k-mesh, 12×12×12 k-mesh for the density of states): 49 s on 16 vCPUs (AMD EPYC)."]}}